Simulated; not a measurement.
{"formula": "ZrS2", "space_group": "P-3m1", "property": "point defect", "of": {"defect": "Ta on Zr's site"}, "method": {"name": "HSE06 supercell at one k-point, with the atoms held where r²SCAN+rVV10 left them after a search in PBEsol, and corrected for its size", "program": "VASP 6.6.1, with our DFT code for the band gap and the permittivities, and pydefect 0.10.1 for the correction"}, "notes": ["Charges from +1 to −1 were calculated, in a supercell of 54 atoms whose images lie 11.0 Å apart. There, at one mean-value k-point, away from Γ, VASP relaxed nine defect structures with PBEsol, and then, with r²SCAN+rVV10, the best at each charge that the defect held. A relaxation stops, often at its first step in the second functional, once it is predicted to gain under 4 meV more in the first or 8 meV in the second, and that gain is counted. One that runs out of steps may have up to 50 meV left. The size correction (after Kumagai and Oba) uses a static permittivity of 6 to 43 by axis.", "VASP then ran HSE06 on four of the defect's structures and on the perfect cell, with the atoms held. Those are the states that were stable in r²SCAN or might become so, with any other spin that lay lowest in PBEsol but that neither of the two could hold, and the hybrid hasn't tested any other charge. The valence-band top is the perfect cell's highest level, moved by r²SCAN's step from its k-point to the true top, and the gap of 1.7 eV is HSE06's by our DFT code.", "Only the nearest neighbours are listed, so longer bonds may be left out.", "Spin–orbit coupling is left out, though it is strong in the 5d shell of Ta, so any level or spin that involves that shell is less sure.", "The remaining notes are on the crystal's structure and ground state.", "A crystal with this formula and space group has been made, but this one began from another, predicted structure, and needn't have the same arrangement of atoms.", "The gap in r²SCAN+rVV10 is typically 20 to 30% too narrow, by our tests."], "caution": "Some of these results are doubtful; see the notes after them.", "values": {"host_band_gap_eV": 1.68, "stable_charges": [1, 0], "further_charges_may_be_stable": true, "transition_levels": [{"charges": "+1/0", "above_valence_band_eV": 1.31, "below_conduction_band_eV": 0.36}]}, "structure": {"cell": {"a": 3.674, "c": 5.862}, "sites": [["Zr", "1a", 0, 0, 0], ["S", "2d", "1/3", "2/3", 0.2461]], "relaxed_in": "r²SCAN+rVV10", "starting_structure": "a guess, made by putting other elements into another crystal's structure, and relaxing or resizing it with learned potentials"}, "ground_state": {"method": "r²SCAN+rVV10", "program": "our DFT code", "energy_above_hull_meV_per_atom": 0, "magnetic_order": "none"}, "notes_on_the_results": {"notes": ["As the Fermi level rises through the gap, the defect's charge goes from +1 to 0. (+1/0) lies 1.31 eV above the valence-band top and 0.36 eV below the conduction-band bottom. No negative state was found to be stable in the gap (but no starting structure put a second electron into the first one's distortion).", "Counting from the valence-band top, the study from r²SCAN+rVV10's energies, in the same gap, has (+1/0) at 1.24 eV. That study's energy at a charge of 0 isn't plain r²SCAN's, whose self-interaction tends to spread a carrier. The trapped electron's energy is taken from its orbital, as calculated in the same structure without that carrier. Not all of that study's levels are settled.", "At a charge of +1, it has 6 S at 2.47 Å, where Zr had 6 S at 2.57 Å. At a charge of 0, with one unpaired electron and 52% of the atoms' spin on one Ta, it has 6 S at 2.47 to 2.50 Å, where Zr had 6 S at 2.57 Å.", "With self-interaction taken out, the study in r²SCAN traps an electron 0.43 eV from the conduction-band bottom, at a charge of 0. Methods can differ by half an eV or more on such a carrier, even on one structure.", "Where Ta has a partly filled d or f shell, its levels are less sure, since its structures and spins come from semilocal functionals, and a hybrid too can misplace such a shell. At a charge of −1 the extra electrons spread widely from each of the search's usual starting structures that settled in PBEsol, whose conduction band lies too low. So three distorted starting structures were relaxed again at a k-point where that band lies 0.22 eV higher. None gave a settled structure with those electrons localised in the gap. A DX centre isn't ruled out.", "The remaining notes are on the crystal's structure and ground state.", "The crystal's relaxation began in space group P-3m1 with 9 atoms in the primitive cell, and ended within 0.03 Å of a smaller cell in that group."], "on_the_method": {"known_error": "Twenty donors' levels were 0.13 eV from measured ones on average, but the eight deeper than 0.1 eV were 0.3 off and the worst 1.2."}}, "run_times": {"this_property": ["Our DFT code, r²SCAN single point, 2 runs (3 atoms): 3 s (144 k-points) and 4 s (700 k-points) on 4 vCPUs (AMD EPYC).", "Our DFT code, r²SCAN single point with band energies, 2 runs (3 atoms, 144 k-points): 4 s (bands at 41 k-points) and 6 s (bands at 127 k-points) on 4 vCPUs (AMD EPYC).", "Our DFT code, HSE06 single point with band energies (3 atoms, 288 k-points, bands at 3 k-points): 15 s on 16 vCPUs (Intel Xeon).", "Our DFT code, r²SCAN single point with band energies (3 atoms, 288 k-points, bands at 4 k-points): 4 s on 4 vCPUs (Intel Xeon).", "Our DFT code, r²SCAN DFPT Γ-point phonons, permittivity and Born charges with their ground state (3 atoms, 288 k-points, further k-points of its own for the field's response): 17 s on 4 vCPUs (Intel Xeon).", "pydefect, finite-size charge corrections, 16 runs: 2 to 4 s each on 4 vCPUs, summing to 49 s.", "Its runs, timed or not, include those on the perfect crystal, and the semilocal search for the defect's structures."]}}